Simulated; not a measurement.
{"formula": "Bi3B5O12", "space_group": "Pnma", "property": "relaxed structure and formation energy", "method": {"name": "r²SCAN+rVV10", "program": "dft", "known_error": "On layered crystals in our tests, it missed measured formation enthalpies by 0.08 eV per atom and volumes by 1.9% on average. Its competing phases and elements may have used one too. Put on one zero, their energies agreed within 0.13 meV per atom in nine of ten, but about one magnetic run in fifty ended in another state."}, "notes": ["A learned potential took the relaxation's first steps, and DFT finished it. No distortion of lower symmetry was looked for, except any that an order of spins or orbitals brings, so the crystal may be unstable against one.", "The values with spin–orbit coupling rest on a further run, with no atom moved. All the others leave it out. In our tests on four compounds of Pb, formation energies lay 0.12 eV per atom below measured enthalpies on average without the coupling, and 0.03 below with it.", "The hull is built from a list of measured and predicted phases of these elements, in the same method. Most of those were relaxed by a learned potential and then loosely by DFT, which in a few left the potential's cell as it was.", "Without spin–orbit coupling, which lowers free atoms of Tl, Pb, Bi and Po, the cohesive energy is too high.", "A label such as Bi1 counts that element's sites, in the structure's order.", "The formation energy is relative to rhombohedral Bi, α-rhombohedral B and O₂ molecules.", "Our list of phases has no other structure of this formula, so none was compared.", "Without spin–orbit coupling, a wide gap in r²SCAN+rVV10 of an oxide of Bi is typically within about 10% of the measured edge of absorption.", "With spin–orbit coupling a gap in r²SCAN+rVV10 is usually too narrow, so it needn't be nearer the real one than the gap without."], "caution": "Some of these results are doubtful; see the notes after them.", "values": {"formation_energy_eV_per_atom": -2.195, "energy_above_hull_meV_per_atom": 16, "cohesive_energy_eV_per_atom": 5.86, "band_gap_eV": 3.86, "gap_is_direct": false, "least_direct_gap_eV": 4.05, "density_g_per_cm3": 6.25, "volume_Å3_per_atom": 11.6, "magnetic_order": "none", "formation_energy_with_spin_orbit_eV_per_atom": -2.125, "band_gap_with_spin_orbit_eV": 3.44, "least_direct_gap_with_spin_orbit_eV": 3.59, "dimensions_of_bonding": 2, "is_polar": false, "nearest_neighbours_Å": {"B–O": 1.35, "Bi–O": 2.09}, "neighbours": {"Bi1": "6 O (3 at 2.09 to 2.23 and 3 at 2.68 to 2.74 Å) [BiO₃ trigonal pyramid; 3 more O at 3.07 to 3.09 Å]", "Bi2": "7 O (4 at 2.13 to 2.33 and 3 at 2.75 to 2.81 Å) [1 more O at 3.20 Å]", "B1 and B3": "4 O at 1.40 to 1.51 Å", "B2 and B4": "3 O at 1.35 to 1.39 Å", "O1": "2 B at 1.35 and 1.49 Å (123° apart) and 1 Bi at 2.68 Å", "O2 and O6": "2 B at 1.38 to 1.44 Å (119 to 127° apart)", "O3 and O9": "1 B at 1.39 to 1.48 Å and 2 Bi at 2.13 to 2.33 Å", "O4 and O7": "2 B at 1.38 to 1.51 Å (120 to 124° apart) and 2 Bi at 2.74 to 2.81 Å", "O5": "3 Bi (1 at 2.09 and 2 at 2.25 Å)", "O8": "1 B at 1.35 Å and 2 Bi at 2.23 and 2.75 Å"}, "shortest_distances_of_other_pairs_Å": {"Bi–B": 2.86, "Bi–Bi": 3.58}, "lowest_mixture_of_other_formulas": [{"formula": "Bi4B6O15", "space_group": "C2/c", "share_of_atoms": 0.833, "formation_energy_eV_per_atom": -2.179, "structure_is_from": "the Materials Project"}, {"formula": "BiB3O6", "space_group": "Pca2_1", "share_of_atoms": 0.167, "formation_energy_eV_per_atom": -2.37, "structure_is_from": "the Materials Project"}], "energy_above_that_mixture_meV_per_atom": 16}, "measured": ["Measured: volume 11.72 Å³/atom (diffraction)."], "structure": {"cell": {"a": 6.524, "b": 7.714, "c": 18.446}, "sites": [["Bi", "4c", 0.0374, 0.25, 0.1857], ["Bi", "8d", 0.0136, 0.5149, 0.5968], ["B", "4c", 0.2043, 0.25, 0.9888], ["B", "4c", 0.3315, 0.25, 0.4812], ["B", "4c", 0.4352, 0.25, 0.6109], ["B", "8d", 0.1285, 0.5954, 0.2313], ["O", "4c", 0.0291, 0.25, 0.0405], ["O", "4c", 0.1378, 0.25, 0.9141], ["O", "4c", 0.1849, 0.25, 0.4265], ["O", "4c", 0.276, 0.25, 0.5532], ["O", "4c", 0.3399, 0.25, 0.1476], ["O", "4c", 0.3789, 0.25, 0.7692], ["O", "8d", 0.1126, 0.5932, 0.1569], ["O", "8d", 0.1488, 0.057, 0.2666], ["O", "8d", 0.1739, 0.5914, 0.5011]], "relaxed_in": "r²SCAN+rVV10", "before_relaxation": {"source": "a calculated one from the Materials Project", "space_group": "Pnma", "cell": {"a": 6.553, "b": 7.756, "c": 18.479}, "sites": [["Bi", "4c", 0.0367, 0.25, 0.1856], ["Bi", "8d", 0.0151, 0.5157, 0.5967], ["B", "4c", 0.2032, 0.25, 0.9884], ["B", "4c", 0.3308, 0.25, 0.4807], ["B", "4c", 0.4324, 0.25, 0.6105], ["B", "8d", 0.1252, 0.5957, 0.231], ["O", "4c", 0.0283, 0.25, 0.0405], ["O", "4c", 0.1345, 0.25, 0.9141], ["O", "4c", 0.1849, 0.25, 0.4259], ["O", "4c", 0.2745, 0.25, 0.5527], ["O", "4c", 0.3395, 0.25, 0.1479], ["O", "4c", 0.387, 0.25, 0.7686], ["O", "8d", 0.116, 0.5937, 0.1565], ["O", "8d", 0.1435, 0.0556, 0.2666], ["O", "8d", 0.1748, 0.592, 0.5005]]}}, "notes_on_the_results": {"notes": ["Through its 6 O, Bi1 shares edges with 2 Bi and 2 B, and corners with 2 Bi (Bi–O–Bi 124°) and 4 B. Through its 7 O, Bi2 shares edges with 3 Bi and 1 B, and corners with 2 Bi and 6 B. Through its 3 to 4 O, each B shares edges with 0 to 2 Bi, and corners with 2 to 5 Bi and 2 to 4 B (B–O–B 119 to 127°).", "The strongest bonds, judged by their lengths, form layers, and the shortest contact between those is Bi–O at 2.75 Å. The longer bonds between the layers would make it count as three-dimensional if all were about 0.1 Å shorter, so calling it layered says little about how firmly the layers hold.", "The relaxed crystal is itself among the listed phases, one from the Materials Project, and the Materials Project or the COD lists a sample in its space group.", "No moments survive from a start with parallel spins.", "The band gap is indirect, from a point near k = (0.08, 0, 0) to the zone-boundary point k = (0, 0.5, 0). The least direct gap lies at a point near k = (0, 0.42, 0). Here k is in the reciprocal axes of the conventional cell.", "Its band edges weren't searched for again with spin–orbit coupling, so its gap with that may be too wide."]}, "run_times": {"relaxation_and_ground_state": ["The learned potential PET-MAD, first guess at the structure, which DFT may not use (80 atoms): 22 s on 4 vCPUs (AMD EPYC).", "r²SCAN+rVV10 single point (80 atoms, 12 k-points, spin-polarised): 4 s on one H100 GPU.", "r²SCAN+rVV10 single point (80 atoms, 8 k-points): 14 s on 16 vCPUs (AMD EPYC).", "r²SCAN+rVV10 relaxation (80 atoms, 12 k-points, 9 steps): 6 s on one H100 GPU.", "r²SCAN+rVV10 relaxation (80 atoms, 48 k-points, 2 steps): 28 s on 16 vCPUs (AMD EPYC).", "r²SCAN+rVV10 single point with band energies, 3 runs (80 atoms, 12 k-points): from 17 s (bands at 7 k-points) to 31 s (bands at 22 k-points) on 16 vCPUs (AMD EPYC), summing to 67 s.", "r²SCAN+rVV10+SOC single point with band energies (80 atoms, 8 k-points, bands at 15 k-points): 2.3 min on 16 vCPUs (AMD EPYC).", "Together these used 68 vCPU-minutes and 9 s of an H100."]}}